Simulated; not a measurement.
{"formula": "Li2GdYF8", "space_group": "I-4", "property": "band gap", "method": {"name": "HSE06, without phonons or spin–orbit coupling", "program": "dft", "known_error": "In our tests on 19 halides to which it gave over 6 eV, HSE06 was 2 eV narrower than the measured gap on average."}, "notes": ["The least direct gap is taken within one spin.", "HSE06 with spin–orbit coupling isn't set up here for magnets.", "Coordinates of k are in the reciprocal axes of the conventional cell.", "The remaining notes are on the crystal's structure and ground state.", "r²SCAN can choose the wrong magnetic order, or give one to a crystal that really has none."], "caution": "The crystal's structure or ground state is in some doubt; see the notes after the results.", "structure": {"cell": {"a": 5.183, "c": 10.843}, "sites": [["Li", "2a", 0, 0, 0], ["Li", "2c", 0, 0.5, 0.25], ["Gd", "2b", 0, 0, 0.5], ["Y", "2d", 0, 0.5, 0.75], ["F", "8g", 0.1587, 0.2795, 0.9179], ["F", "8g", 0.1653, 0.7795, 0.3292]], "relaxed_in": "r²SCAN", "starting_structure": "a calculated one from the Alexandria database"}, "values": {"band_gap_eV": 10.14, "gap_type": "indirect, but nearly direct", "valence_top_at": "zone-boundary point k = (0, 0, 1)", "conduction_bottom_at": "Γ", "least_direct_gap_eV": 10.15, "least_direct_gap_at": "Γ", "band_gap_with_spin_orbit_eV": null}, "ground_state": {"method": "r²SCAN", "program": "dft", "energy_above_hull_meV_per_atom": 2, "band_gap_eV": 6.57, "magnetic_order": "ferromagnetic", "kind_of_order_is_decided_in_this_method": false}, "notes_on_the_results": {"notes": ["Both edges belong to the majority spin.", "The remaining notes are on the crystal's structure and ground state.", "The magnetic order is undecided, since the lowest states are too close to rank with confidence."]}, "run_times": {"this_property": ["HSE06 single point with band energies (12 atoms, 32 k-points, bands at 4 k-points, spin-polarised): 20 s on 16 vCPUs (AMD EPYC)."]}}